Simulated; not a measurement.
{"title": "In dissolved in θ-TaN", "series": ["Guests in θ-TaN, between the sites", "Guests in θ-TaN, on the N site", "Guests in θ-TaN, on the Ta site", "In in conducting nitrides, between the sites", "In in conducting nitrides, on a metal's site", "In in conducting nitrides, on a non-metal's site"], "method": "Plane-wave PAW DFT in our DFT code, in a neutral periodic cell of the ideal crystal, of fixed size, at 0 K, with no zero-point energy or spin–orbit coupling. The learned potentials PET-MAD-S 1.6 and PET-OMat-S 1.0 proposed starting structures, and give none of the values. r²SCAN relaxed them with quicker settings: a 2×2×2 k-mesh, a smearing of 0.2 eV, coarser grids, larger cores for a host's late metals, and plane waves that fade out around 390 eV. r²SCAN's energies are single points at those structures, on a 6×6×6 mesh (interpolated from a coarser one) with that cutoff at 510 eV and a search for lower electronic and magnetic states, and are extrapolated from a smearing of 0.1 eV to none. PBEsol, RPBE and optB86b-vdW gave single points on the coarse mesh, with spin only where r²SCAN has moments and with those structures stretched to each one's own lattice, and take r²SCAN's correction for the mesh. Tantalum has 13 valence electrons.", "definitions": "A solution energy is that of putting one guest atom in the crystal, and is positive where that costs energy. The guest comes from body-centred tetragonal In. A removed host atom goes to a reservoir at either of two limits. Each is where the host meets that pure element (body-centred cubic Ta; N₂ gas) or, if that comes first, where the other element's vacancies cost nothing. Each method has its own limits, which are named as in r²SCAN. These are outer bounds, which ignore antisites, the host's other compounds and any that the guest would form. A relaxation volume is by how much the defect would swell the crystal at a fixed shape (which the bulk modulus also assumes), from the cell's pressure. The strain energy is roughly what that swelling would take off the solution energy, and hasn't been taken off. A route's highest saddle includes the making of any vacancy, and so is its activation energy in equilibrium, along its easiest direction. Routes and sites that aren't listed aren't compared, and may be lower.", "known_errors": "These solution energies haven't been checked against measurements. Interstitials' barriers in compounds haven't been checked against measurements. In compounds, activation energies were on average 51% off the measured ones, and 9 of 10 were too high. That misses our mark for the values. In tests, a final mesh 1.6 times as dense moved 9 solution energies by 0.03 eV on average (0.9% of their size, and 0.06 eV at most). Cells of twice the size moved 15 solution energies by 0.05 eV on average (1.4% of their size, and 0.19 eV at most). VASP in our DFT code's place moved 9 solution energies by 0.01 eV on average (0.3% of their size, and 0.03 eV at most).", "doubts": ["Some of these results are doubtful; see the notes after them."], "host": {"name": "θ-TaN", "structure": "WC type", "space_group": "P-6m2 (187)", "r²SCAN lattice constants, Å": [2.936, 2.936, 2.885], "r²SCAN bulk modulus, GPa": 357, "supercell": "128 sites, at least 11.54 Å from their images", "formation energy, eV per atom": {"r²SCAN": -1.33, "PBEsol": -1.33, "RPBE": -0.94, "optB86b-vdW": -1.33}, "r²SCAN mean Bader charges, e": {"Ta": 1.66, "N": -1.66}, "r²SCAN chemical potentials, in eV from the pure elements'": {"Ta-rich": {"Ta": 0.0, "N": -2.65}, "N-rich": {"Ta": -2.65, "N": 0.0}}}, "compared": {"Ta-rich": {"lowest of these sites": {"r²SCAN": "Ta site", "PBEsol": "Ta site", "RPBE": "Ta site", "optB86b-vdW": "Ta site"}, "each route's highest saddle over the guest on its lowest site, eV": {"as an interstitial": {"r²SCAN": 14.05, "PBEsol": 13.44, "RPBE": 13.23, "optB86b-vdW": 13.34}, "by N vacancies": {"r²SCAN": 11.65, "PBEsol": 10.89, "RPBE": 10.84, "optB86b-vdW": 10.85}}, "lowest of these routes": {"r²SCAN": "by N vacancies", "PBEsol": "by N vacancies", "RPBE": "by N vacancies", "optB86b-vdW": "by N vacancies"}}, "N-rich": {"lowest of these sites": {"r²SCAN": "Ta site", "PBEsol": "Ta site", "RPBE": "Ta site", "optB86b-vdW": "Ta site"}, "each route's highest saddle over the guest on its lowest site, eV": {"as an interstitial": {"r²SCAN": 16.71, "PBEsol": 16.11, "RPBE": 15.12, "optB86b-vdW": 16.01}, "by N vacancies": {"r²SCAN": 19.62, "PBEsol": 18.9, "RPBE": 16.51, "optB86b-vdW": 18.86}}, "lowest of these routes": {"r²SCAN": "as an interstitial", "PBEsol": "as an interstitial", "RPBE": "as an interstitial", "optB86b-vdW": "as an interstitial"}}}, "notes_on_the_results": {"doubts": ["In r²SCAN the guest and a vacancy on the N sites still attract by 0.42 eV when 5.09 Å apart. If that comes from the cell's size, that site's solution, binding and activation energies are off by up to as much.", "The route by N vacancies has doubts, which its own record lists."]}, "run_times": ["r²SCAN relaxation of the perfect supercell, in our DFT code (128 atoms): 56 s on 16 vCPUs (AMD EPYC).", "r²SCAN single points at the full cutoff, on the fine mesh with a search for lower electronic states, and on the coarse mesh, in our DFT code (128 atoms): 532 s on 16 vCPUs (AMD EPYC).", "single points in PBEsol, RPBE, optB86b-vdW, in our DFT code (128 atoms): 117 s on 8 vCPUs (AMD EPYC).", "relaxations of a reference crystal or molecule in each functional, in our DFT code, 8 runs (1 to 2 atoms): 5 to 23 s each on 8 vCPUs (AMD EPYC).", "a search for single sites' forms with the learned potential PET-OMat-S 1.0, which only proposes structures, 2 runs (128 atoms): 65 to 72 s each on 4 vCPUs (AMD EPYC, Intel Xeon).", "r²SCAN relaxations of one site, in our DFT code, 2 runs (128 atoms): 51 to 56 s each on 8 vCPUs (AMD EPYC).", "r²SCAN single points at the full cutoff, on the fine mesh with a search for lower electronic states, and on the coarse mesh, in our DFT code, 8 runs (128 to 129 atoms): 33 to 55 s each on one H100.", "single points in PBEsol, RPBE, optB86b-vdW, in our DFT code, 3 runs (128 to 129 atoms): 14 to 63 s each on one H100.", "a search for forms and paths with the learned potential PET-OMat-S 1.0, which only proposes structures, 2 runs (129 atoms): 3,057 to 3,217 s each on 8 vCPUs (AMD EPYC, Intel Xeon).", "a stretch of the search for the lowest path, which is many r²SCAN relaxations and elastic bands, in our DFT code, 2 runs (129 atoms): 1,388 to 1,940 s each on one H100.", "a search for forms and paths with the learned potential PET-MAD-S 1.6, which only proposes structures (129 atoms): 5,758 s on 8 vCPUs (Intel Xeon)."]}